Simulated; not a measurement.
{"formula": "HfZrNi4", "space_group": "F-43m", "property": "Bader charges", "method": {"name": "r²SCAN, with Bader's analysis of the density", "program": "our DFT code", "known_error": "In our tests on over 100 crystals, our DFT code's and VASP's mean charges of an element differed by 0.01 e in the median, and by about 0.3 e at most, in perchlorates, where our DFT code's match a calculation with all the electrons."}, "notes": ["A Bader charge is not an oxidation state: in a salt it's usually smaller, and in an alloy it also counts how the atoms share the space.", "Our own script averages the atoms' charges, and gives any maximum of the density on a bond between two like atoms of a non-metal or metalloid to those atoms.", "Electrons between the atoms, as in an electride, count as an atom's unless the density has a maximum there.", "The values leave out spin–orbit coupling."], "structure": {"cell": {"a": 6.889}, "sites": [["Hf", "4a", 0, 0, 0], ["Zr", "4c", 0.25, 0.25, 0.25], ["Ni", "16e", 0.6252, 0.6252, 0.6252]], "relaxed_in": "r²SCAN", "starting_structure": "a calculated one from the Alexandria database"}, "values": {"mean_charges_e": {"Hf": 1.43, "Zr": 1.46, "Ni": -0.72}, "mean_basin_volumes_Å3": {"Hf": 13.9, "Zr": 13.5, "Ni": 13.6}}, "ground_state": {"method": "r²SCAN", "program": "our DFT code", "energy_above_hull_meV_per_atom": 65, "magnetic_order": "none"}, "run_times": {"this_property": ["Our DFT code, r²SCAN single point with Bader charges (6 atoms, 10×10×10 k-mesh): 18 s on 4 vCPUs (AMD EPYC)."]}}